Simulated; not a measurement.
{"material": "amorphous Sb₃₇Ge₁₀Te₅₃", "family": "selector and phase-change alloys", "design": {"base": "Te", "second": "Sb", "second_percent": 37, "third": "Ge", "third_percent": 10, "fourth": null, "fourth_percent": 0}, "nominal_atomic_percent": {"Ge": 10.0, "Sb": 37.0, "Te": 53.0}, "method": "One cell of this glass, which learned potentials quenched from the melt and DFT then relaxed. One cell's values scatter about the glass's. The melts were cooled under a load, which was chosen to bring six trial glasses near their measured densities. So fast a quench leaves more disorder than a real glass has, and the composition may really crystallise or unmix. The cells were relaxed in r²SCAN+rVV10 at one k-point, without spin, first by VASP and then more tightly by our DFT code, which moved this cell's atoms by up to 0.82 Å. The density, the neighbours, the spectrum and HSE06's levels are our DFT code's, of the cells as it left them. The moduli, the formation energy and any dielectric constant are VASP's, of the cells as VASP had left them. A cell counts as relaxed if no force is over 0.15 eV/Å. A learned potential proposes how the ions follow a strain or a field, and directions in which it slides are pinned. That can leave one cell's modulus a fifth too high. The moduli are Voigt's averages, an upper bound. Neighbours are counted within 0.4 Å of the sum of their covalent radii but not across four-membered rings, and their means are over the atoms. The mean bond length averages each kind of bond's median. The formation energy is from the elements' crystals and molecules, whose runs had their own cutoff and k-meshes, with no correction. The electrons' responses are plain r²SCAN's. The spectrum is our DFT code's, of independent electrons on a 2×2×2 mesh, with the empty bands raised by HSE06's shift. Tauc's line is fitted where α is 100,000 to 400,000 per cm. The index is at 1550 nm, from that spectrum alone. The index leaves out the defects' absorption, below the Tauc gap or under 0.25 eV in r²SCAN. A nearly gapless cell's index can be a fifth from the others'. In plain r²SCAN this cell's gap is 0.77 eV at Γ, but 0.62 eV on the spectrum's mesh, so a gap at Γ overstates its band gap.", "check_against_measurements": {"summary": "Against measurements on chalcogenide films and glasses, this method's mean error, and its root-mean-square error in a change, were: density 3% low and 4% (32 cases, and 1 with no value); Young's modulus 14% low and 20% (32 cases); index 7% high and 11% (18 cases); dielectric constant κ 4% high and 24% (8 cases, and 2 with no value); Tauc gap 22% low and 29% (27 cases). Over amorphous materials of all sorts, they were 1% high and 2% for 50 bond lengths, and 1% high and 13% for 53 coordination numbers. Between like materials the Tauc gap did no better than predicting no change. There were too few cases to judge dielectric constant κ. No formation energy or thermal conductivity was compared. The check didn't have our DFT code's relaxation, spectra and levels, so the errors with those are untested.", "properties": {"density": {"bar": "met", "least_change_taken_as_resolved": "10%"}, "Young's modulus": {"bar": "missed, with an error in a change of 20%, against a bar of 13% and 44% for predicting no change", "least_change_taken_as_resolved": "22%"}, "refractive index": {"bar": "missed, with an error in a change of 11%, against a bar of 3.5% and 22% for predicting no change", "least_change_taken_as_resolved": "13%"}, "mean bond length": {"bar": "missed, with an error in a change of 2.7% among films, against a bar of 2% and 22% for predicting no change", "least_change_taken_as_resolved": "4%"}, "mean coordination number": {"bar": "missed, with an error in a change of 13% (15% among films), against a bar of 10% and 69% for predicting no change", "least_change_taken_as_resolved": "17%"}}, "failed": {"Tauc gap, between like materials": "an error in a change of 29%, against a bar of 9% and 24% for predicting no change"}}, "atoms_in_the_cell": {"Ge": 10, "Sb": 38, "Te": 54}, "density_g_per_cm3": 5.677, "youngs_modulus_gpa": null, "mean_coordination": 2.588, "mean_bond_length_angstrom": 2.825, "formation_energy_ev_per_atom": 0.023, "refractive_index": 4.638, "tauc_gap_ev": 0.752, "bulk_modulus_gpa": null, "shear_modulus_gpa": null, "hse06_gap_between_levels_at_gamma_ev": 1.042, "failures": ["It gave no response to a field. The electrons didn't reach self-consistency."], "structure_from_the_learned_potential": {"cubic_cell_side_angstrom": 14.937, "positions_angstrom": {"Ge": [[9.872, 3.882, 2.368], [8.794, 13.05, 4.556], [0.812, 3.173, 7.284], [5.844, 7.136, 1.934], [4.81, 9.683, 8.13], [7.693, 1.282, 14.791], [12.683, 7.459, 0.198], [6.501, 5.647, 0.027], [4.345, 5.08, 4.882], [14.657, 10.474, 13.209]], "Sb": [[12.255, 4.305, 6.833], [2.987, 12.295, 14.653], [5.962, 14.578, 8.069], [14.754, 7.193, 11.521], [5.342, 11.693, 6.44], [14.74, 11.923, 3.614], [1.899, 8.409, 5.805], [12.935, 0.308, 6.154], [14.127, 1.59, 2.656], [9.103, 11.558, 14.445], [3.951, 5.497, 8.931], [11.254, 10.0, 2.721], [0.444, 13.168, 11.521], [8.974, 5.741, 13.79], [2.555, 3.86, 0.994], [0.334, 5.429, 1.775], [2.142, 9.599, 8.429], [14.138, 0.661, 8.738], [7.103, 7.845, 10.66], [10.949, 9.274, 11.849], [8.316, 13.143, 8.865], [11.687, 12.621, 6.323], [10.444, 5.804, 9.734], [6.051, 0.161, 12.632], [7.201, 1.997, 9.296], [9.773, 6.532, 4.082], [14.784, 2.537, 13.487], [3.053, 0.959, 9.901], [8.356, 2.118, 5.426], [0.386, 3.782, 4.139], [6.078, 1.715, 2.005], [11.69, 14.633, 9.968], [6.533, 13.426, 1.549], [4.736, 10.65, 3.802], [13.828, 4.166, 11.185], [5.532, 9.124, 0.139], [3.049, 1.578, 6.671], [13.692, 8.113, 5.51]], "Te": [[0.219, 12.485, 0.324], [5.056, 2.695, 11.049], [13.786, 9.602, 10.425], [3.944, 13.205, 2.748], [1.031, 13.393, 8.755], [5.54, 3.259, 14.551], [12.471, 0.626, 12.673], [12.687, 5.508, 4.226], [2.018, 4.436, 13.21], [2.639, 7.668, 10.414], [9.762, 0.303, 7.478], [12.41, 14.028, 0.005], [9.49, 8.496, 9.228], [11.93, 6.32, 12.571], [8.344, 8.642, 13.189], [3.377, 6.661, 2.706], [8.16, 11.318, 6.588], [6.995, 7.705, 4.179], [1.425, 3.621, 9.863], [2.921, 9.81, 1.045], [9.455, 4.95, 7.077], [13.21, 6.572, 8.243], [13.957, 9.035, 2.69], [12.098, 10.056, 14.486], [14.047, 11.057, 6.314], [7.692, 11.158, 2.798], [2.375, 11.263, 5.386], [6.313, 12.301, 13.816], [7.21, 3.958, 3.263], [6.125, 10.526, 10.241], [9.581, 14.181, 0.668], [8.541, 0.395, 11.404], [5.859, 7.284, 7.678], [4.677, 13.567, 10.373], [6.668, 14.822, 4.647], [1.414, 1.135, 0.985], [0.67, 8.063, 14.062], [3.166, 2.724, 3.995], [0.454, 14.685, 4.811], [11.853, 11.944, 9.104], [2.001, 0.428, 12.495], [10.48, 1.613, 3.639], [9.726, 2.964, 14.743], [13.169, 3.862, 0.662], [2.202, 5.528, 6.653], [5.347, 3.25, 7.118], [12.072, 12.839, 3.128], [9.986, 7.445, 1.387], [2.359, 11.144, 12.002], [11.775, 2.875, 9.787], [9.918, 12.006, 11.821], [8.073, 4.807, 11.2], [4.826, 6.944, 13.405], [10.718, 8.959, 5.401]]}}, "structure_relaxed_by_dft": {"cubic_cell_side_angstrom": 15.3, "positions_angstrom": {"Ge": [[9.564, 4.267, 2.925], [9.02, 13.499, 4.75], [0.758, 3.137, 7.795], [5.998, 7.171, 1.796], [4.834, 9.77, 8.083], [7.804, 1.686, 0.158], [12.852, 7.354, 0.177], [6.663, 5.751, 15.122], [4.215, 4.977, 5.379], [14.859, 10.09, 13.692]], "Sb": [[12.706, 4.673, 6.992], [3.062, 12.223, 14.793], [6.108, 14.969, 8.424], [14.63, 7.179, 11.477], [5.346, 11.858, 6.458], [15.024, 12.286, 3.539], [1.825, 8.473, 5.759], [13.346, 0.429, 6.397], [14.45, 1.497, 2.833], [9.492, 12.252, 14.757], [3.85, 5.714, 9.165], [11.484, 10.473, 2.724], [0.615, 13.156, 11.946], [9.139, 6.08, 13.985], [2.704, 4.149, 1.292], [0.227, 5.434, 2.004], [2.155, 9.741, 8.351], [14.463, 0.728, 9.038], [7.24, 8.001, 10.677], [11.144, 9.585, 12.031], [8.519, 13.527, 8.921], [12.084, 13.108, 6.306], [10.683, 6.017, 9.903], [6.173, 0.313, 12.962], [7.486, 1.921, 9.651], [10.079, 6.819, 4.038], [0.366, 2.356, 14.169], [3.09, 0.778, 10.431], [8.394, 2.133, 5.884], [0.215, 3.739, 4.335], [6.187, 1.783, 2.315], [12.053, 14.93, 10.279], [6.68, 13.819, 1.544], [4.977, 10.785, 3.824], [14.494, 4.26, 11.741], [5.593, 9.166, 0.014], [2.963, 1.573, 6.979], [13.906, 8.611, 5.565]], "Te": [[0.228, 12.275, 15.11], [5.291, 2.63, 11.372], [14.217, 10.729, 11.233], [4.167, 13.3, 2.705], [1.124, 13.841, 9.197], [5.63, 3.326, 15.068], [13.474, 0.202, 12.735], [12.959, 6.009, 4.295], [2.207, 4.571, 13.85], [2.377, 7.845, 10.416], [9.98, 0.364, 7.704], [12.782, 14.311, 15.198], [9.618, 8.635, 9.287], [12.14, 6.392, 12.928], [8.502, 8.927, 13.182], [3.56, 6.538, 2.585], [8.227, 11.72, 6.707], [7.17, 7.862, 3.971], [1.587, 3.526, 10.32], [3.001, 9.748, 0.855], [9.883, 4.89, 7.328], [13.35, 7.079, 8.324], [14.254, 9.5, 2.706], [12.42, 9.95, 14.715], [14.519, 11.667, 6.278], [7.992, 11.721, 2.893], [2.402, 11.208, 5.133], [6.709, 12.639, 14.233], [7.006, 4.058, 3.673], [6.139, 10.605, 10.209], [10.063, 14.967, 0.03], [8.733, 0.545, 11.798], [5.772, 7.312, 7.706], [5.033, 13.925, 10.816], [6.86, 15.229, 4.836], [1.331, 0.884, 1.18], [0.675, 7.729, 14.001], [2.936, 2.713, 4.325], [0.429, 15.133, 5.019], [12.221, 12.343, 9.086], [2.487, 0.214, 13.122], [10.611, 2.177, 4.14], [9.785, 3.466, 0.397], [13.712, 3.774, 0.647], [1.969, 5.534, 7.011], [5.209, 3.268, 7.388], [12.412, 13.313, 3.06], [10.289, 7.8, 1.377], [2.739, 11.251, 12.152], [12.582, 3.315, 9.906], [10.234, 12.311, 12.084], [8.382, 4.977, 11.454], [4.98, 7.047, 13.542], [10.929, 9.675, 5.33]]}}, "structure_as_vasp_had_left_it": {"cubic_cell_side_angstrom": 15.277, "positions_angstrom": {"Ge": [[9.64, 4.209, 2.782], [9.033, 13.388, 4.737], [0.777, 3.149, 7.711], [6.003, 7.159, 1.877], [4.851, 9.756, 8.164], [7.831, 1.634, 15.17], [12.892, 7.363, 0.146], [6.715, 5.783, 15.162], [4.267, 4.956, 5.255], [14.861, 10.103, 13.645]], "Sb": [[12.658, 4.633, 6.927], [2.996, 12.254, 14.781], [6.126, 14.932, 8.362], [14.687, 7.242, 11.382], [5.389, 11.832, 6.523], [15.055, 12.262, 3.643], [1.871, 8.478, 5.764], [13.318, 0.428, 6.374], [14.364, 1.535, 2.779], [9.358, 12.034, 14.821], [3.893, 5.646, 9.109], [11.487, 10.423, 2.738], [0.475, 13.203, 11.825], [9.199, 6.047, 14.0], [2.678, 4.102, 1.18], [0.231, 5.444, 1.909], [2.165, 9.704, 8.384], [14.544, 0.747, 8.969], [7.222, 7.967, 10.752], [11.128, 9.604, 12.046], [8.542, 13.489, 8.98], [12.061, 13.074, 6.34], [10.662, 6.012, 9.889], [6.185, 0.236, 12.93], [7.476, 1.923, 9.603], [10.071, 6.767, 4.045], [0.303, 2.381, 14.024], [3.119, 0.805, 10.358], [8.403, 2.136, 5.759], [0.242, 3.764, 4.263], [6.244, 1.707, 2.095], [12.053, 15.196, 10.229], [6.614, 13.714, 1.574], [4.969, 10.725, 3.907], [14.502, 4.321, 11.693], [5.644, 9.224, 0.167], [2.989, 1.562, 6.912], [13.93, 8.568, 5.569]], "Te": [[0.167, 12.299, 15.079], [5.29, 2.613, 11.357], [14.134, 10.695, 11.169], [4.113, 13.231, 2.76], [1.145, 13.798, 9.094], [5.634, 3.387, 14.991], [12.929, 0.77, 12.993], [12.979, 5.961, 4.276], [2.257, 4.644, 13.746], [2.434, 7.774, 10.437], [9.964, 0.362, 7.71], [12.585, 14.561, 0.021], [9.59, 8.635, 9.327], [12.156, 6.444, 12.848], [8.503, 8.911, 13.228], [3.541, 6.467, 2.566], [8.269, 11.655, 6.753], [7.151, 7.758, 4.097], [1.598, 3.552, 10.247], [2.98, 9.762, 0.841], [9.838, 4.907, 7.267], [13.323, 7.024, 8.311], [14.255, 9.473, 2.719], [12.418, 9.969, 14.71], [14.491, 11.592, 6.377], [7.914, 11.588, 2.927], [2.426, 11.26, 5.28], [6.603, 12.578, 14.189], [7.068, 3.944, 3.539], [6.096, 10.576, 10.339], [9.865, 14.649, 0.622], [8.739, 0.448, 11.716], [5.833, 7.323, 7.754], [4.984, 13.879, 10.724], [6.908, 15.161, 4.745], [1.189, 0.808, 1.068], [0.691, 7.72, 13.96], [2.97, 2.684, 4.245], [0.428, 15.125, 4.987], [12.092, 12.5, 9.191], [2.393, 0.229, 13.02], [10.664, 2.119, 4.042], [9.847, 3.365, 0.239], [13.647, 3.774, 0.606], [2.041, 5.541, 6.916], [5.268, 3.245, 7.327], [12.449, 13.276, 3.18], [10.312, 7.8, 1.396], [2.566, 11.323, 12.096], [12.566, 3.301, 9.895], [10.297, 12.361, 12.228], [8.381, 4.941, 11.486], [5.039, 7.14, 13.614], [10.911, 9.545, 5.332]]}}, "notes_on_the_results": {"why_null": "Values of youngs_modulus_gpa, bulk_modulus_gpa and shear_modulus_gpa that aren't known to be sound are left out."}, "run_times": ["melt and quench on a learned NEP in LAMMPS, and an anneal on PET-MAD-S 1.6, 6 runs (98 to 102 atoms): 1,054 to 1,480 s each on 4 vCPUs (AMD EPYC).", "r²SCAN+rVV10 relaxation in our DFT code, 6 runs (98 to 102 atoms): 69 to 204 s each on 8 vCPUs (AMD EPYC).", "r²SCAN optical spectrum and HSE06 levels in our DFT code, 6 runs (98 to 102 atoms): 105 to 348 s each on 16 vCPUs (AMD EPYC)."]}